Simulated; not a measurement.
{"material": "amorphous SiO₂/largely crystalline HfO₂ with an oxide layer of 75% Tc and 25% Be", "family": "dipole layers between amorphous silica and largely crystalline hafnia", "design": {"dopant": "Be", "codopant": "Tc", "share": 75}, "added_cations_1e14_per_cm2": {"Be": 1.81, "Tc": 5.44}, "method": "Learned potentials made this structure. NEP89 quenched the two films, and PET-MAD relaxed them, and then, with every mass set to 25 u, melted the middle of the stack at 5000 K, held it at 3200 K for 4.5 ps, cooled it to 1400 K in 9 ps and then to 100 K, and relaxed it. r²SCAN at 500 eV (PAW, Γ point, dipole correction) then relaxed it for up to 12 steps, towards 0.12 eV/Å. Atoms tagged 0 stayed where the potentials put them, and those tagged 2 moved as one body. The undoped stacks' and crystalline oxides' values were calculated beforehand in the DFT code, with the same PAW files. A threshold shift is the vacuum step of a blank, which is the same stack with a layer of HfO₂, less this stack's. In trials with Tc alone, no chain of bonds joined the silica to the hafnia in 8 of 11 cells. The shift of such a cell is that of two separate faces with the oxide between them, and not of a bonded gate stack.", "check_against_measurements": "This method missed its check: for six elements, differences between mean shifts were 0.32 V off, where 0.25 was allowed and predicting no change gives 0.44. That supports a large change's direction, and not its size. The other quantities are unchecked. No measured shift was compared for Be. No measured shift was compared for Tc.", "limits": "There is no silicon channel, gate metal or fixed charge, and the layer was put at the interface by hand. The potentials have no explicit long-range electrostatics. PET-MAD's energies favour large dipoles more than r²SCAN's do, so it probably exaggerates differences between layers. The slab's free faces can set its gap. The melt's height is fixed by an assumed volume for each oxide, which the added thickness mostly repeats.", "note": "This is one small glass. Its step scatters from glass to glass by 0.6 to 1.2 V, depending on the layer, so only the mean of many is a prediction. A state's shares are as the DFT code divides it among the atoms, and another division would give other shares.", "zero_of_the_shifts": "The blank only adds HfO₂ to HfO₂, which should shift nothing, yet its vacuum step lies 0.26 ± 0.05 V from that of the stack with no layer, for an unknown cause. So the zero of these shifts is unsure by about that much, and those from the blank were mostly more negative than the measured ones.", "left_out_of_the_mean_because": "the gap was under 0.2 eV", "r2SCAN": {"vacuum_step_hafnia_less_silica_eV": 0.221, "slab_gap_eV": 0.133, "highest_filled_state_shares": {"Si": 0.0, "O": 0.96, "Hf": 0.04, "Tc": 0.0, "Be": 0.0}, "lowest_empty_state_shares": {"Si": 0.01, "O": 0.48, "Hf": 0.02, "Tc": 0.48, "Be": 0.0}, "threshold_shift_V": -2.623, "largest_force_left_eV_per_angstrom": 0.096, "dopants": {"Be": {"effective_coordination_number": 2.76, "oxygen_bond_angstrom": 1.544, "share_of_its_oxygens_on_Si": 0.33, "share_of_its_oxygens_on_Hf": 0.5}, "Tc": {"effective_coordination_number": 3.92, "oxygen_bond_angstrom": 1.72, "share_of_its_oxygens_on_Si": 0.08, "share_of_its_oxygens_on_Hf": 0.44}}, "Si_O_Si_bridges": 44, "oxygens_on_one_Si": 8, "O_O_bonds": 0}, "structure_from_the_learned_potentials": {"cell_angstrom": [10.5, 10.5, 31.0], "elements": "Si O O O O O Si Si Si O O Si O O O O Si O Si O O Si Si O O O Si O O Si O O Si Si O Si O Si O O Si Si Si O O O O O Si O O O O O O O O O Si O O O Si O Si O Si O O O Si O Hf Hf Hf O O O O O O O O O O O O Hf Hf Hf O O Hf Hf Hf O Hf Hf O Hf Hf O O O O O Hf O O O Hf Hf O Hf O O O Hf O Hf O O O O O O O O Hf O O O O O O Hf Hf Hf O Hf O O O O O Tc Tc O Tc O Tc O O Be O O O Be O O Tc O O O O O O O O O O O O O Tc", "tags": "1110001011101001010110000001010001111000110010010101001010110110100101012222112221122111111211222121212111221111211122122111122222122121222111221111111111111111111111111111111", "positions_angstrom": [[0.504, 5.774, 9.903], [9.434, 5.276, 9.667], [3.948, 10.251, 9.647], [1.648, 9.165, 5.522], [3.771, 7.743, 5.145], [7.476, 1.032, 5.786], [2.162, 1.64, 12.832], [8.667, 5.42, 8.199], [9.829, 0.101, 12.821], [0.782, 0.814, 12.839], [7.383, 3.139, 10.444], [5.131, 8.196, 5.932], [9.362, 2.954, 19.687], [7.151, 5.95, 8.079], [3.136, 3.356, 7.088], [5.678, 6.395, 11.249], [9.757, 3.975, 6.176], [9.968, 9.179, 11.983], [4.71, 3.02, 7.06], [4.908, 3.646, 10.833], [1.55, 4.666, 9.079], [0.182, 9.459, 6.139], [2.316, 7.725, 5.841], [6.136, 0.165, 7.808], [9.752, 8.157, 5.801], [8.655, 4.036, 7.365], [6.038, 0.501, 6.248], [1.972, 9.191, 11.091], [9.465, 2.635, 5.371], [2.178, 4.598, 12.208], [4.958, 1.707, 6.122], [1.26, 6.576, 5.422], [10.224, 6.617, 5.986], [3.395, 9.916, 11.173], [3.666, 5.185, 12.317], [5.891, 2.643, 10.006], [8.792, 1.212, 12.254], [5.891, 5.716, 7.09], [1.317, 1.88, 8.389], [0.708, 3.971, 6.893], [5.57, 10.281, 9.315], [5.208, 4.907, 11.826], [0.189, 0.71, 8.548], [9.818, 6.382, 7.558], [5.915, 7.241, 14.236], [0.458, 9.828, 7.714], [9.933, 0.17, 5.423], [6.022, 1.033, 10.279], [9.016, 1.282, 6.139], [2.533, 2.038, 14.313], [6.062, 6.858, 5.916], [0.04, 10.474, 9.973], [9.345, 1.273, 7.76], [4.539, 5.926, 7.981], [3.764, 7.473, 9.839], [2.402, 7.455, 7.451], [0.386, 7.474, 9.966], [9.585, 5.311, 5.248], [0.436, 8.988, 10.673], [1.996, 3.024, 11.937], [4.741, 8.423, 7.502], [4.445, 8.848, 11.862], [8.855, 9.709, 15.776], [5.104, 2.772, 8.604], [5.088, 7.828, 10.763], [5.697, 9.625, 5.425], [1.774, 3.389, 7.959], [1.097, 5.474, 11.393], [5.662, 4.224, 6.49], [8.349, 6.826, 13.052], [3.788, 7.325, 8.258], [6.1, 8.809, 9.883], [4.4, 4.532, 25.415], [7.901, 9.784, 25.434], [6.15, 1.868, 24.319], [7.9, 0.752, 24.041], [3.97, 4.621, 21.248], [2.063, 9.277, 21.654], [6.152, 8.49, 25.803], [4.402, 3.279, 23.831], [7.904, 8.534, 23.848], [9.384, 4.179, 13.074], [6.045, 8.985, 17.743], [6.148, 5.679, 25.848], [6.147, 0.433, 25.855], [4.883, 2.866, 14.775], [0.757, 1.829, 17.807], [2.904, 2.077, 18.661], [4.113, 8.423, 21.706], [7.785, 8.439, 21.699], [6.151, 5.075, 19.58], [4.4, 0.752, 24.034], [6.07, 7.293, 18.87], [1.188, 0.52, 21.493], [4.4, 9.786, 25.43], [0.9, 0.753, 24.034], [0.9, 4.533, 25.421], [4.244, 9.757, 16.942], [4.403, 8.531, 23.847], [0.762, 9.725, 18.462], [7.899, 4.532, 25.419], [5.044, 0.348, 15.446], [2.65, 0.436, 25.852], [8.828, 2.96, 17.031], [4.488, 0.597, 18.393], [9.876, 1.516, 22.148], [2.652, 7.122, 24.328], [9.647, 3.24, 25.794], [7.378, 10.35, 21.401], [7.351, 0.597, 18.947], [5.637, 0.852, 20.062], [0.933, 7.405, 21.302], [9.653, 8.492, 25.804], [8.632, 1.235, 20.629], [0.789, 5.428, 21.2], [6.351, 2.459, 16.922], [7.901, 6.007, 24.035], [9.65, 1.87, 24.323], [3.845, 5.205, 15.104], [9.652, 7.123, 24.329], [2.652, 5.68, 25.849], [2.738, 6.962, 22.214], [0.879, 8.039, 19.427], [9.597, 7.618, 22.114], [10.073, 10.483, 20.076], [2.652, 3.24, 25.786], [0.896, 3.28, 23.837], [9.652, 0.435, 25.855], [2.65, 1.869, 24.317], [7.9, 3.28, 23.834], [3.242, 2.739, 16.88], [9.65, 5.68, 25.849], [0.902, 6.005, 24.035], [6.046, 7.587, 22.168], [0.901, 8.53, 23.847], [7.897, 2.999, 12.353], [0.9, 9.787, 25.43], [6.151, 7.122, 24.327], [6.149, 3.238, 25.788], [2.015, 3.998, 21.6], [6.688, 2.451, 21.003], [2.355, 9.781, 17.255], [4.402, 6.005, 24.03], [2.65, 8.492, 25.801], [4.49, 7.719, 19.837], [10.11, 3.135, 18.094], [7.533, 6.862, 14.518], [7.593, 0.109, 16.274], [0.0, 4.554, 14.412], [7.592, 5.337, 15.25], [6.084, 1.821, 15.411], [9.898, 9.624, 16.994], [2.766, 5.943, 17.5], [7.126, 10.224, 17.718], [6.341, 4.659, 22.209], [5.556, 6.093, 17.204], [1.636, 4.876, 13.771], [3.316, 2.65, 15.401], [7.35, 2.119, 14.248], [1.871, 3.348, 19.806], [3.987, 6.252, 16.403], [2.37, 1.986, 22.153], [6.387, 4.329, 12.768], [7.664, 7.739, 19.833], [3.887, 7.936, 15.933], [1.99, 0.53, 19.632], [8.259, 8.156, 15.589], [3.3, 0.746, 12.083], [9.416, 10.182, 14.345], [0.189, 3.189, 15.353], [10.177, 5.897, 15.355], [0.251, 4.665, 17.88], [4.634, 10.256, 21.263], [4.55, 2.602, 19.91], [5.6, 4.054, 20.846]]}, "structure_after_r2SCAN": {"cell_angstrom": [10.5, 10.5, 31.0], "elements": "Si O O O O O Si Si Si O O Si O O O O Si O Si O O Si Si O O O Si O O Si O O Si Si O Si O Si O O Si Si Si O O O O O Si O O O O O O O O O Si O O O Si O Si O Si O O O Si O Hf Hf Hf O O O O O O O O O O O O Hf Hf Hf O O Hf Hf Hf O Hf Hf O Hf Hf O O O O O Hf O O O Hf Hf O Hf O O O Hf O Hf O O O O O O O O Hf O O O O O O Hf Hf Hf O Hf O O O O O Tc Tc O Tc O Tc O O Be O O O Be O O Tc O O O O O O O O O O O O O Tc", "tags": "1110001011101001010110000001010001111000110010010101001010110110100101012222112221122111111211222121212111221111211122122111122222122121222111221111111111111111111111111111111", "positions_angstrom": [[0.491, 5.797, 9.895], [9.426, 5.284, 9.665], [3.927, 10.299, 9.645], [1.648, 9.165, 5.522], [3.771, 7.743, 5.145], [7.476, 1.032, 5.786], [2.12, 1.682, 12.871], [8.667, 5.42, 8.199], [9.792, 0.144, 12.866], [0.747, 0.85, 12.888], [7.338, 3.167, 10.512], [5.131, 8.196, 5.932], [8.998, 3.15, 19.648], [7.151, 5.95, 8.079], [3.136, 3.356, 7.088], [5.632, 6.438, 11.284], [9.757, 3.975, 6.176], [9.955, 9.226, 12.021], [4.71, 3.02, 7.06], [4.87, 3.71, 10.816], [1.534, 4.679, 9.073], [0.182, 9.459, 6.139], [2.316, 7.725, 5.841], [6.136, 0.165, 7.808], [9.752, 8.157, 5.801], [8.655, 4.036, 7.365], [6.038, 0.501, 6.248], [1.949, 9.222, 11.088], [9.465, 2.635, 5.371], [2.133, 4.656, 12.246], [4.958, 1.707, 6.122], [1.26, 6.576, 5.422], [10.224, 6.617, 5.986], [3.36, 9.97, 11.171], [3.628, 5.21, 12.368], [5.863, 2.68, 10.027], [8.776, 1.258, 12.269], [5.891, 5.716, 7.09], [1.317, 1.88, 8.389], [0.708, 3.971, 6.893], [5.554, 10.316, 9.32], [5.161, 4.946, 11.85], [0.189, 0.71, 8.548], [9.818, 6.382, 7.558], [5.772, 7.439, 14.238], [0.458, 9.828, 7.714], [9.933, 0.17, 5.423], [5.998, 1.066, 10.289], [9.016, 1.282, 6.139], [2.502, 2.089, 14.345], [6.062, 6.858, 5.916], [0.016, 10.485, 9.972], [9.345, 1.273, 7.76], [4.539, 5.926, 7.981], [3.751, 7.494, 9.835], [2.402, 7.455, 7.451], [0.353, 7.503, 9.978], [9.585, 5.311, 5.248], [0.406, 9.015, 10.701], [1.922, 3.082, 12.006], [4.741, 8.423, 7.502], [4.413, 8.907, 11.856], [8.73, 9.827, 15.814], [5.104, 2.772, 8.604], [5.056, 7.868, 10.776], [5.697, 9.625, 5.425], [1.774, 3.389, 7.959], [1.084, 5.513, 11.382], [5.662, 4.224, 6.49], [8.211, 6.922, 13.071], [3.788, 7.325, 8.258], [6.07, 8.843, 9.891], [4.263, 4.7, 25.461], [7.763, 9.953, 25.479], [6.013, 2.036, 24.364], [7.763, 0.921, 24.087], [3.749, 4.756, 21.329], [1.913, 9.454, 21.687], [6.014, 8.659, 25.848], [4.264, 3.448, 23.876], [7.767, 8.702, 23.894], [9.317, 4.171, 13.195], [5.908, 9.079, 17.799], [6.011, 5.848, 25.894], [6.01, 0.602, 25.9], [4.783, 2.876, 14.861], [0.49, 2.082, 17.88], [2.702, 2.273, 18.761], [3.973, 8.602, 21.761], [7.645, 8.622, 21.765], [5.963, 5.266, 19.726], [4.263, 0.92, 24.079], [5.966, 7.403, 18.995], [1.037, 0.699, 21.564], [4.262, 9.955, 25.476], [0.762, 0.922, 24.08], [0.763, 4.702, 25.467], [4.046, 9.822, 17.113], [4.265, 8.7, 23.893], [0.574, 9.851, 18.563], [7.761, 4.7, 25.465], [4.878, 0.368, 15.563], [2.513, 0.605, 25.897], [8.678, 3.29, 16.911], [4.283, 0.721, 18.466], [9.736, 1.729, 22.178], [2.514, 7.29, 24.374], [9.509, 3.408, 25.84], [7.21, 10.534, 21.449], [7.158, 0.738, 18.972], [5.467, 1.032, 20.115], [0.782, 7.568, 21.388], [9.516, 8.661, 25.85], [8.468, 1.404, 20.7], [0.587, 5.601, 21.28], [6.235, 2.454, 16.988], [7.764, 6.176, 24.081], [9.512, 2.039, 24.368], [3.748, 5.226, 15.262], [9.514, 7.292, 24.375], [2.515, 5.849, 25.894], [2.609, 7.13, 22.247], [0.71, 8.176, 19.499], [9.449, 7.794, 22.171], [9.887, 10.65, 20.143], [2.514, 3.409, 25.832], [0.758, 3.448, 23.882], [9.514, 0.604, 25.901], [2.513, 2.038, 24.363], [7.762, 3.449, 23.879], [3.035, 2.871, 16.935], [9.513, 5.849, 25.894], [0.764, 6.173, 24.08], [5.909, 7.767, 22.197], [0.763, 8.699, 23.893], [7.81, 2.995, 12.444], [0.763, 9.955, 25.475], [6.014, 7.291, 24.373], [6.012, 3.407, 25.834], [1.787, 4.172, 21.73], [6.489, 2.62, 21.097], [2.15, 9.891, 17.324], [4.264, 6.174, 24.076], [2.513, 8.661, 25.847], [4.359, 7.925, 19.866], [9.85, 3.383, 18.12], [7.377, 7.007, 14.531], [7.435, 0.2, 16.29], [-0.038, 4.577, 14.483], [7.406, 5.498, 15.279], [5.965, 1.802, 15.486], [9.726, 9.759, 17.054], [2.832, 5.778, 17.785], [6.964, 10.316, 17.777], [6.112, 4.803, 22.352], [5.55, 6.201, 17.263], [1.534, 5.026, 13.782], [3.208, 2.748, 15.479], [7.188, 2.074, 14.237], [1.649, 3.49, 19.935], [3.919, 6.23, 16.599], [2.231, 2.138, 22.202], [6.308, 4.355, 12.816], [7.553, 7.946, 19.887], [3.653, 7.909, 16.191], [1.786, 0.705, 19.659], [8.158, 8.262, 15.591], [3.242, 0.809, 12.066], [9.331, 10.267, 14.382], [0.256, 3.238, 15.416], [10.026, 5.851, 15.459], [0.041, 4.904, 18.017], [4.467, 10.445, 21.317], [4.383, 2.792, 19.899], [5.392, 4.21, 20.974]]}, "run_times": ["melt and quench of 2 cells with the learned potential PET-MAD, 64 runs (175 atoms): 2,237 to 7,540 s each on 4 vCPUs (AMD EPYC, Intel Xeon).", "r²SCAN relaxation, 126 runs (175 atoms): 213 to 1,659 s each on 16 vCPUs (AMD EPYC, Intel Xeon).", "HSE06 single point, 3 runs (175 atoms): 982 to 1,616 s each on 16 vCPUs (AMD EPYC, Intel Xeon)."]}